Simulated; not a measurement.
{"formula": "Pt2SeS3", "space_group": "C2/m", "property": "relaxed structure and formation energy", "method": {"name": "r²SCAN+rVV10", "program": "dft", "known_error": "On layered crystals in our tests, it missed measured formation enthalpies by 0.08 eV per atom and volumes by 1.9% on average. Its competing phases and elements may have used one too. Put on one zero, their energies agreed within 0.13 meV per atom in nine of ten, but about one magnetic run in fifty ended in another state."}, "notes": ["The values with spin–orbit coupling rest on a further run, with no atom moved. All the others leave it out.", "The hull is built from a list of measured and predicted phases of these elements, in the same method. Most of those were relaxed by a learned potential and then loosely by DFT, which in a few left the potential's cell as it was.", "In our tests the cohesive energies of 22 transition metals missed by 0.4 eV per atom on average, and a compound carries its elements' errors in proportion.", "A label such as Pt1 counts that element's sites, in the structure's order.", "The formation energy is relative to fcc Pt, trigonal Se and orthorhombic S₈.", "Our list of phases has no other structure of this formula, so none was compared."], "caution": "Some of these results are doubtful; see the notes after them.", "structure": {"cell": {"a": 15.162, "b": 3.567, "c": 12.349, "beta": 131.97}, "sites": [["Pt", "4i", 0.2466, 0, 0.121], ["Pt", "4i", 0.2524, 0, 0.625], ["Se", "4i", 0.1252, 0, 0.1906], ["S", "4i", 0.1465, 0, 0.7059], ["S", "4i", 0.3602, 0, 0.5471], ["S", "4i", 0.3606, 0, 0.0514]], "relaxed_in": "r²SCAN+rVV10", "before_relaxation": {"source": "a calculated one from the Alexandria database", "space_group": "C2/m", "cell": {"a": 16.051, "b": 3.617, "c": 12.528, "beta": 129.65}, "sites": [["Pt", "4i", 0.2439, 0, 0.1185], ["Pt", "4i", 0.2554, 0, 0.6275], ["Se", "4i", 0.1326, 0, 0.1967], ["S", "4i", 0.161, 0, 0.718], ["S", "4i", 0.3478, 0, 0.5344], ["S", "4i", 0.3508, 0, 0.045]]}}, "values": {"formation_energy_eV_per_atom": -0.426, "energy_above_hull_meV_per_atom": 17, "cohesive_energy_eV_per_atom": 4.46, "band_gap_eV": 0.95, "gap_is_direct": false, "least_direct_gap_eV": 1.25, "density_g_per_cm3": 7.56, "volume_Å3_per_atom": 20.69, "magnetic_order": "none", "formation_energy_with_spin_orbit_eV_per_atom": -0.428, "band_gap_with_spin_orbit_eV": 0.95, "least_direct_gap_with_spin_orbit_eV": 1.25, "dimensions_of_bonding": 2, "is_polar": false, "nearest_neighbours_Å": {"Pt–S": 2.39, "Pt–Se": 2.48}, "neighbours": {"Pt1": "5 S (3 at 2.39 and 2 at 2.40 Å) and 1 Se at 2.50 Å [PtS₅Se octahedron, angles 84 to 96°]", "Pt2": "4 S (2 at 2.39 and 2 at 2.40 Å) and 2 Se at 2.48 Å [PtS₄Se₂ octahedron, angles 85 to 96°]", "Se": "3 Pt (2 at 2.48 and 1 at 2.50 Å)", "S1": "3 Pt (1 at 2.39 and 2 at 2.40 Å)", "S2": "3 Pt (1 at 2.39 and 2 at 2.40 Å)", "S3": "3 Pt at 2.39 Å"}, "shortest_distances_of_other_pairs_Å": {"Pt–Pt": 3.52}, "lowest_mixture_of_other_formulas": [{"formula": "PtS2", "space_group": "P-3m1", "share_of_atoms": 0.75, "formation_energy_eV_per_atom": -0.444, "structure_is_from": "the Materials Project"}, {"formula": "PtSe2", "space_group": "P-3m1", "share_of_atoms": 0.25, "formation_energy_eV_per_atom": -0.443, "structure_is_from": "the Materials Project"}], "energy_above_that_mixture_meV_per_atom": 17}, "notes_on_the_results": {"notes": ["DFT reaches this structure both by itself and after a learned potential has taken the relaxation's first steps. No distortion of lower symmetry was looked for, except any that an order of spins or orbitals brings, so the crystal may be unstable against one.", "Through its 1 Se and 5 S, Pt1 shares edges with 6 Pt. Through its 2 Se and 4 S, Pt2 shares edges with 6 Pt.", "The strongest bonds, judged by their lengths, form layers, and the shortest contact between those is Se–Se at 3.56 Å.", "No moments survive from a start with parallel spins.", "The band gap is indirect, from a point near k = (0.04, 0.12, 0.44) to a point near k = (0.89, 0.27, −0.49). The least direct gap lies at a point near k = (0.2, 0.23, −0.53). Here k is in the reciprocal axes of the conventional cell.", "At its size, the gap in r²SCAN+rVV10 is typically 20 to 40% too narrow, by our tests, and can be under half the real one."]}, "run_times": {"relaxation_and_ground_state": ["The learned potential PET-MAD, first guess at the structure, which DFT may not use (12 atoms): 16 s on 4 vCPUs (AMD EPYC).", "r²SCAN+rVV10 single point, 3 runs (12 atoms): from 16 s (54 k-points) to 20 s (40 k-points, spin-polarised) on 4 vCPUs (AMD EPYC), summing to 56 s.", "r²SCAN+rVV10 relaxation, 4 runs (12 atoms): from 6 s (36 k-points, 2 steps) to 13 s (80 k-points, 6 steps) on 16 vCPUs (AMD EPYC), summing to 36 s.", "r²SCAN+rVV10 relaxation (12 atoms, 24 k-points, 6 steps): 15 s on 4 vCPUs (AMD EPYC).", "r²SCAN+rVV10 single point with band energies, 4 runs (12 atoms, 96 k-points): from 7 s (bands at 15 k-points) to 17 s (bands at 158 k-points) on 16 vCPUs (AMD EPYC), summing to 42 s.", "r²SCAN+rVV10+SOC single point with band energies (12 atoms, 54 k-points, bands at 14 k-points): 13 s on 16 vCPUs (AMD EPYC).", "Together these used 30 vCPU-minutes."]}}